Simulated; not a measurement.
{"formula": "Co3Ni2Rh", "space_group": "Fddd", "property": "electric field gradients and quadrupole couplings", "method": {"name": "r²SCAN", "program": "our DFT code", "known_error": "In our tests on 74 crystals, none a known magnet or with a U, 83 quadrupole couplings lay typically 10% from the measured ones, but small ones can be far off, and in four salts with nearly degenerate d orbitals Fe's Mössbauer splittings were mostly 1.6 to 3 times too large."}, "notes": ["The gradients are for atoms at rest. Vzz is the tensor's principal value of largest size. A coupling is the size of eQVzz/h, for the isotope's tabulated quadrupole moment Q (Stone, IAEA, INDC(NDS)-0833, 2021). A site's number counts its element's sites in the structure's order.", "The gradient at Ni is less sure than the known error says. In our repeats of gradients over 0.3 × 10²¹ V/m² that passed our other checks, our DFT code's and VASP's sizes differed by over a quarter at 17 of 48 sites of Ni and 12 of 44 of Ir, against 4% of all others.", "The gradients are those of the magnetic state, whose order, uneven filling of the orbitals or slight distortion can give a site a gradient or an asymmetry that the structure's symmetry forbids. Where it makes a site's atoms differ, the largest is given. An NQR line leaves out the hyperfine field of that order, which would split it.", "The remaining notes are on the crystal's structure and ground state.", "r²SCAN puts the magnetic metals Cr, Fe and Co too low in energy beside many of their compounds, so one that has been made can seem unstable, most of all where that element is among its competing phases.", "r²SCAN can give a metal moments that are too large, or that the real one lacks, and can choose the wrong order."], "caution": "Some of these results are doubtful; see the notes after them.", "structure": {"origin_choice": 2, "cell": {"a": 5.12, "b": 6.932, "c": 15.343}, "sites": [["Co", "8a", 0.125, 0.125, 0.125], ["Co", "16g", 0.125, 0.125, 0.4572], ["Ni", "16g", 0.125, 0.125, 0.2881], ["Rh", "8b", 0.125, 0.125, 0.625]], "relaxed_in": "r²SCAN", "starting_structure": "a calculated one from the Alexandria database"}, "values": {"sites": {"Co1": {"Vzz_1e21_V_per_m2": -2.31, "asymmetry": 0.06, "Vzz_axis": "along a (towards a neighbouring Rh)", "isotope": "59Co", "quadrupole_coupling_size_MHz": 23.4, "highest_NQR_line_MHz": 5.02}, "Co2": {"Vzz_1e21_V_per_m2": 2.14, "asymmetry": 0.61, "Vzz_axis": "at 38° to its shortest bond (to Ni)", "isotope": "59Co", "quadrupole_coupling_size_MHz": 21.8, "highest_NQR_line_MHz": 4.48}, "Ni": {"Vzz_1e21_V_per_m2": -0.93, "asymmetry": 0.76, "isotope": "61Ni", "quadrupole_coupling_size_MHz": 3.63, "highest_NQR_line_MHz": 1.98}, "Rh": {"Vzz_1e21_V_per_m2": -1.05, "asymmetry": 0.29}}}, "ground_state": {"method": "r²SCAN", "program": "our DFT code", "energy_above_hull_meV_per_atom": 30, "magnetic_order": "ferromagnetic"}, "notes_on_the_results": {"notes": ["By Löwdin's projections, Co1's d orbitals hold 7.70 electrons, and dxy + dx²−y² − (dxz + dyz)/2 − dz² is −0.02, with z along the axis of Vzz; Co2's d orbitals hold 7.68 electrons, and dxy + dx²−y² − (dxz + dyz)/2 − dz² is +0.07, with z along the axis of Vzz. These counts move charge from anions to cations, so they compare only between sites with like neighbours, and to about 0.03 electron. A positive imbalance makes Vzz more positive, but uneven p orbitals, which aren't counted, often outweigh it.", "At Ni and Rh, a coarser mesh of k-points may change the gradient by up to a quarter, or by 0.04 × 10²¹ V/m² where it is small.", "The remaining notes are on the crystal's structure and ground state.", "The ground state leaves out spin–orbit coupling, which is strong on Rh, and can change or remove the moments, and with them the order and any gap."]}, "run_times": {"this_property": ["Our DFT code, r²SCAN single point with electric field gradients, 2 runs (12 atoms, spin-polarised): 1.8 min (720 k-points) and 2.5 min (1,296 k-points) on 16 vCPUs (Intel Xeon).", "Our DFT code, r²SCAN single point (12 atoms, 720 k-points, spin-polarised): 1.9 min on 16 vCPUs (Intel Xeon).", "Together these used 99 vCPU-minutes."]}}